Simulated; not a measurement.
{"formula": "HgZn2Te3", "space_group": "Cc", "property": "second-order optical susceptibility", "method": {"name": "r²SCAN perturbation theory to third order, for the electrons at low frequency with the ions held, on the structure from r²SCAN+rVV10", "program": "The DFT code, with our own scripts for the figures over directions", "known_error": "In our tests on CdTe, ZnGeP₂, GaAs and ZnO, whose gaps in r²SCAN are under 1.5 eV, the largest entries were 1.2, 1.2, 1.35 and 3.2 times those measured with infrared light (ZnO's by Zu et al., arXiv:2304.14532), and a smaller entry was far rougher."}, "notes": ["The response has local fields but no excitons, and keeps r²SCAN's own gap, which is about 1.0 eV on its k-mesh, though a mesh can miss the band edges.", "d is half of χ⁽²⁾, in Voigt's notation with x along a, y along b and z normal to both. Symmetry, and Kleinman's at low frequency, gives the entries that aren't listed, and all change sign in the inverted crystal.", "A powder's d is Kurtz and Perry's root mean square over orientations, which ignores phase matching. The largest d is a size, without its sign.", "The tests that give the known error had no compound of Hg.", "The values leave out spin–orbit coupling.", "The remaining notes are on the crystal's structure and ground state.", "Without spin–orbit coupling, a narrow gap in r²SCAN+rVV10 of a compound of Sb, Te, Hg or Tl can be too wide as well as too narrow.", "With spin–orbit coupling a gap in r²SCAN+rVV10 is usually too narrow, so it needn't be nearer the real one than the gap without."], "structure": {"cell": {"a": 7.609, "b": 13.22, "c": 7.603, "beta": 109.23}, "sites": [["Hg", "4a", 0, 0.0868, 0], ["Zn", "4a", 0.0021, 0.2538, 0.5027], ["Zn", "4a", 0.0018, 0.417, 0.0013], ["Te", "4a", 0.1088, 0.418, 0.3689], ["Te", "4a", 0.1344, 0.2604, 0.871], ["Te", "4a", 0.1372, 0.0925, 0.3911]], "relaxed_in": "r²SCAN+rVV10", "starting_structure": "a calculated one from the Alexandria database"}, "values": {"powder_d_pm_per_V": 107, "largest_d_with_pump_and_harmonic_polarised_alike_pm_per_V": 150, "light_polarised_for_that_d": "along z", "d_pm_per_V": {"d33": 150, "d11": -106, "d12": 101, "d31": -72.4, "d32": -71.3, "d13": 1.71}, "refractive_indices_for_light_polarised": {"at θ = 39° from z and φ = 180° from x": 3.03, "along b": 3.049, "at θ = 51° from z and φ = 0° from x": 3.069}, "miller_ratio_pm_per_V": 0.186}, "ground_state": {"method": "r²SCAN+rVV10", "program": "dft", "energy_above_hull_meV_per_atom": 4, "magnetic_order": "none"}, "notes_on_the_results": {"notes": ["Miller's ratio is the powder's d over the cube of the mean linear susceptibility. The run bounds its own numerical error at 0.12 pm/V in an entry of d."]}, "run_times": {"this_property": ["r²SCAN DFPT Raman tensors and χ⁽²⁾ with their ground state (12 atoms, 3×3×3 k-mesh, 6×6×6 k-mesh for the density and further k-points of its own for the field's response): 65 min on 16 vCPUs (AMD EPYC)."]}}